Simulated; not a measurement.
{"film": "Ru", "face": "Ru(10-11)", "precursor": "RuCp2", "co_reactants": ["O2", "H2"], "abbreviations": {"CpH": "cyclopentadiene, C5H6", "Cp": "cyclopentadienyl, C5H5"}, "about": "A calculated cycle of thermal atomic layer deposition (ALD), in growth on one face of the film itself, so it says nothing of nucleation on another material. Its values are calculated, and use a measurement only where they say so. The precursor and the process may never have been tried, and volatility wasn't calculated. * marks an adsorbed species, (g) a gas and (s) a solid. Formulas show which atoms are joined, and no multiple bonds.", "caveat": "In rev-vdW-DF2's tests of this slab with Cl, CO and an adatom, a finer k-mesh than the energies' moved an energy of adsorption by up to 0.02 eV (1.0%), a wider cell (where the site was the same) by 0.008 eV (0.4%), and more held layers by 0.09 eV (4.8%), where the percentages are of those energies' mean size.", "series": ["Thermal ALD on Ru(10-11) with O2 and then H2, in which the metal's precursor changes", "Thermal ALD on Ru(10-11) from RuCp2, in which the co-reactant changes", "Thermal ALD from RuCp2 and O2 and then H2, in which the film or its face changes"], "conditions": "RuCp2 at 10 Pa for 2 s, then O2 at 100 Pa for 10 s, then H2 at 100 Pa for 10 s, each followed by 5 s in vacuum.", "method": {"slab": "The slab was cut from the crystal at rev-vdW-DF2's lattice (a = 2.711, c = 4.276 Å), and is 6.5 Å thick, with its lowest 50% of atoms held. In rev-vdW-DF2 its surface energy is 10% above that of the lowest face that was tried, (0001).", "dft": "Plane-wave PAW DFT in our DFT code. Each adsorbed fragment and each step was calculated alone on a slab about 11 to 14 Å wide. Learned potentials proposed poses and paths, and rev-vdW-DF2 gave the structures and the adsorbates' harmonic vibrations. r²SCAN+rVV10, optB88-vdW and RPBE are single points on those. optB88-vdW is close kin to rev-vdW-DF2, so their agreement shows little. RPBE has no dispersion, and can leave a molecule unbound on those structures, which acts as a false barrier to its landing, so its kinetics means little for bulky precursors.", "network": "The steps were listed by rule: the loss of each ligand, the scissions of small fragments, chosen transfers of H and of ligands, and the ways to volatile products. A step outside that list may be faster. A metal complex or silane that any of our cycles doses is taken only in the pose in which it lands, even where a step makes it on the face. Some have a form that is lower by 0.2 to about 2 eV, so such a step can be far too slow. A larger ligand breaks down only by the one or two routes that a rough search with the learned potential PET-MAD found easiest, and takes H in one order. That choice matters: for one Ru precursor, adding other cycles' carbon fragments cut the growth 7 to 600 times, and the precursor's own deposition thousands of times.", "rates": "Harmonic transition-state theory, on the adsorbates' own modes less a saddle's lowest, with those under 50 cm⁻¹ raised to that, and ideal gases with their full entropy. There's no tunnelling, and equivalent paths count once. Diffusion and a molecule's landing in its adsorbed state are assumed to have no barrier. An atom joins or leaves a solid, with no barrier, as a bare adatom. On a flat face a lone one usually lies well above the solid, so the last ligand may leave more easily at a real step or island. A metal atom can also do so with one of the face's O, as at a kink, and in a further run with one halogen. Either can give etching, which may or may not be real. Where DFT's layers of a compound film's own elements, or of Al or Zn, gather into islands, atoms also pass straight between those and the solids, which can speed etching as well as growth, though a step's values are a lone adatom's. Other atoms first have to leave theirs.", "simulation": "Our own mean-field rate equations, with 15 sites a nm² and nothing fitted to measurements, ran from the clean face for up to 100 cycles. Residues can go on building up for thousands, so even a growth that isn't marked as still changing may later fall, or stop. By-products never return, one with a metal, Si or B but no C or H leaves no faster than its vapour pressure in that functional allows (where it isn't also a reactant, and the calculated solids and 100 Pa of O2 can make it up; RPBE's is often many powers of ten above the others', and can give false etching), and the face keeps its structure. In a cycle, residues stay on top and block the face, and a solid that their chemical potentials favour is only noted. The precursor was also run by itself, on the steps that all its cycles on this face share, and once more with its metal's carbides, nitrides, oxides and phosphides free to grow and one atomic layer of the film within reach. Any carbon of its own can also become graphite, with no barrier, in a third such run, and in no other. In those three its own O, and its N except on a nitride, are crowded as its other fragments are. No other solid has a surface of its own, so the model can miss the growth of an oxide that ends a real window. The cycles ended sooner only where they repeated exactly, or were very slow to integrate. Any others are marked as still changing if their deposit varied by over 5% plus 0.005 atoms a nm² in the last 30, unless they swing. A swing's mean can depend on the time steps. Bare foreign adatoms that are under 1e-20 a site name no solid, unless the face also holds islands of them, or bare carbon chains.", "crowding": "A fragment's binding weakens as in DFT's layers of it, or of one with the same two or more atoms other than H, and steeply beyond the densest, which a small cell can make too sharp for a large ligand. Any other, and NH3, is raised by the layer's spreading pressure times its van der Waals footprint, and if it's volatile by at most its binding. Any attraction in DFT's layers is left out, unless single atoms gather into islands. A gas with a calculated vapour pressure counts as volatile above 1e-4 Pa, a sharp switch that can itself start or stop the growth. Only this cycle's own layers lend their curves, so another cycle on this face may crowd the same fragment differently. A molecule that may lie on top of the layer takes almost no room, so one that evaporates slowly can pile up past a layer. A metal complex's saddle is raised as its reactants are, and any other by the mean of its two sides. There are no hydrogen bonds between unlike species, so NH3 and H2O are hindered too much. In 5678 of our rev-vdW-DF2 calculations of a fragment or a saddle in a layer of another, made after this rule was chosen, the mean rise was 0.52 eV, and 0.80 eV by this rule, whose mean error was 0.50 eV (77% of the rises' mean size). 40% of those layers were of O, CO, Cl or F, and 75% on pure metals. A full layer can jam, since a step's products need their whole size in it, which can give a false lack of growth. Growth can be very sensitive to those sizes: making one residue 7% smaller cut one cycle's a hundredfold, and giving fragments that differ only in H their own sizes, in place of one, moved some onsets by over 200 K, in several functionals alike. The model also assumes that H crowds only H, that bare metal atoms crowd only each other, that a co-reactant's own O, N, halogen, Si, B, Al or Zn species crowd only each other (but for O beside a halide or oxide precursor), and that all the rest crowd each other. In DFT's layers those groups do crowd each other. The assumption stands in for a real layer's defects and for reactions on top of it, so the groups' amounts can add up to more than a real face holds. One further run has a single group. Where a layer was calculated in two cells, and its lone fragment binds more strongly in the wider one than in the narrower, that gain is left out, as is any smaller repulsion. Here an adsorbed metal atom with two or more O and nothing else is crowded as those O are, since by its footprint it would take the place of a layer of O. DFT's few cells of such oxides among O crowd them less than that, so their escape may be underestimated."}, "checks_against_measurements": ["This model missed our pass mark against published processes (70% of each outcome right, and temperatures within 50 K, better than guessing their median and 75% in order). So did an earlier version, whose cases guided its changes. It ran at its own doses, on flat faces, and is fitted to no case, but wasn't built blind to any. Growth counted, self-limited or not, at any temperature that the paper tried, unless one foreign solid stayed favoured. The figures are rev-vdW-DF2's. Its new cases are too few for a pass. Of 6 processes that grew the metal, it grew it in 3, but all of those are just old cases with one more dose. In 6 that grew an oxide or a nitride, it grew no metal, but nothing else either. For 7 precursors, its temperatures of decomposition were a mean 219 K from the published ones (42% of the absolute temperature; +162 K with its sign), or 120 K (23%; +40 K) if their carbon can become graphite, against 85 K for guessing their median. Many of the published ones are only upper bounds, and one is disputed. On the old cases, which are no test of the changes, it grew the metal in 19 of the 24 that did (RPBE in 4, and rev-vdW-DF2 in 2 if every adsorbate crowds every other), and wrongly in 3 of the 11 that didn't. It was off by 78 K (16%; +58 K) in 18 lowest reported temperatures of growth, against 47 K for guessing, and by 267 K (50%; +255 K) in 8 of decomposition, or 126 K (24%; +37 K) with graphite, against 86 K. Temperatures outside 50 to 650 °C count as those ends, and without graphite 9 of the 15 precursors didn't decompose below 650 °C. Most of the processes that grew the metal burn the ligands of Ru, Rh or Ir, and none confirms the model's growth from a chloride, or of a silicide or an aluminide.", "The model also missed our pass mark on published processes for Co, Cu, Ni, Pt, W and four nitrides, with no silicide or aluminide among them. They were listed beforehand, but the model was then changed after runs on closely related cycles, and a few weren't calculated. In rev-vdW-DF2 it grew the metal in 13 of 15 that did (7 if every adsorbate crowds every other, and 4 in RPBE), though two of those were only a Cu precursor's own decomposition. The count stayed at 13 until more of nitrogen's steps were added, which made it 14, but that came after these results had been seen, so the gain is no test. It grew the metal in just 2 of 12 more that had been set aside as poorer tests. It grew a conducting nitride in 2 of 10 that did, and only from 450 °C. Of 28 that gave an oxide, another nitride or nothing, it wrongly grew the conductor in 11 (4 with that crowding), and nothing in 14. With O₂ or O₃ as the only co-reactant, all 12 processes of Co, Cu, Ni and W really gave oxides, but it gave the metal in 7. It was off by a mean 122 K (23% of the absolute temperature; +89 K with its sign) in 11 lowest reported temperatures of growth, most of all on the nitrides, against 79 K for guessing their median. In 11 temperatures of decomposition, many only bounds and none on Cu or Ni, it was off by 264 K (51%; +264 K), or 135 K (26%; +84 K) with graphite, against 66 K. Those figures count as 650 °C the 2 that didn't grow below that, and the 7 that didn't decompose (1 with graphite).", "Against the tabulated enthalpies of 26 whole reactions of 12 precursors (halides, carbonyls and RuO₄), for each molecule of precursor, the mean absolute error was 1.57 eV (47% of the mean size) in rev-vdW-DF2, 1.59 (47%) in r²SCAN+rVV10, 1.94 (57%) in optB88-vdW and 1.76 (52%) in RPBE. Every one was too far uphill in every method, so the methods' spread doesn't show this error. VASP repeated three of them in all but RPBE, and was a further 0.05 to 0.36 eV uphill (2% to 13% of the error). In rev-vdW-DF2, 93 differences between them of over 0.3 eV (5.1 on average) were 15% off, and 95% had the right sign. So rev-vdW-DF2 missed our pass mark (0.5 eV and 15%). For 3 that burn two precursors' ligands, the mean absolute error was 5.53 eV (8.9% of the mean size) in rev-vdW-DF2, 4.46 (7.1%) in r²SCAN+rVV10, 5.67 (9.1%) in optB88-vdW and 4.88 (7.8%) in RPBE. So rev-vdW-DF2 missed our pass mark (the same).", "Against 15 barriers of small molecules on Ru, Rh, Ir and NiAl, derived from measurements (three are those of functionals that match molecular beams, one of them RPBE), the mean absolute error was 0.41 eV (46% of the mean size) in rev-vdW-DF2, 0.50 (55%) in r²SCAN+rVV10, 0.35 (39%) in optB88-vdW and 0.16 (18%) in RPBE. On average rev-vdW-DF2 put the 7 from the gas 0.56 eV (77%) too low, the 5 splittings on the surface 0.29 eV (31%) too low and the 3 recombinations 0.28 eV (22%) too high. In rev-vdW-DF2, 29 differences between them of over 0.2 eV (0.87 on average) were 58% off, and 86% had the right sign. So rev-vdW-DF2 missed our pass mark (0.2 eV and 25%, with differences under 50% off and 85% right in sign). RPBE met it. Trends between faces are barely tested. No measured case had a halogen, a precursor or a large ligand, or was on Mo or a silicide.", "Against 9 binding energies of H, O and small molecules on Ru, Rh and Ir, derived from measurements, the mean absolute error was 0.33 eV (29% of the mean size) in rev-vdW-DF2, 0.49 (43%) in r²SCAN+rVV10, 0.33 (29%) in optB88-vdW and 0.29 (25%) in RPBE. In rev-vdW-DF2, all of them were too strong. RPBE's error is mostly that of NH₃ and two alkanes, which it binds too weakly or not at all. In rev-vdW-DF2, 7 differences between them of over 0.2 eV (0.61 on average) were 25% off, and 100% had the right sign. So rev-vdW-DF2 missed our pass mark (0.2 eV and 25%, with differences under 50% off and 85% right in sign). Trends between faces are barely tested. No measured case had a halogen, a precursor or a large ligand, or was on Mo or a compound."], "this_network": {"fragments": 81, "steps": {"with a saddle": 136, "with no saddle on their lowest proposed path": 2, "with an estimated top": 5}, "layers": 12}, "how_steps_are_given": "Each functional's list is the reaction energy and the barrier (electronic, in eV), and log10 of the rate constant per second at 200, 300 and 400 °C. All are for the bare face, and count from reactants that lie apart, so crowding changes them. A rate is the constant times each reactant's coverage, and a landing's is for one site at its dose's pressure. The bonds and the prefactor are rev-vdW-DF2's, and the prefactor goes with the electronic barrier at 300 °C. The lists of fastest steps rank only scissions, chosen transfers and desorption, and not additions or most other reverse steps, which may be faster.", "cycle": {"simulation": "rev-vdW-DF2's at 325 °C", "outcome": "self-limited growth", "its last cycle's balance for each Ru atom, to two figures, without traces but with side reactions, which an endless supply of gas can make huge": "RuCp2(g) + 3.2 H2(g) + 14 O2(g) → Ru(s) + 9.9 CO2(g) + 0.096 CO(g) + 8.2 H2O(g)", "route": "One closed route along that cycle's net flows, for one unit of Ru. Others run beside it, so its net reaction needn't be the balance. On balance this route takes up no H2.", "net": {"reaction": "RuCp2(g) + 25/2 O2(g) → Ru(s) + 10 CO2(g) + 5 H2O(g)", "electronic energy, and free energy at 200, 300 and 400 °C with each gas at 1 bar, in eV": {"rev-vdW-DF2": [-52.74, -53.2, -53.38, -53.56], "r²SCAN+rVV10": [-52.19, -52.65, -52.82, -53.01], "optB88-vdW": [-52.86, -53.32, -53.49, -53.68], "RPBE": [-51.8, -52.26, -52.43, -52.62]}, "agreement": "The functionals agree on the sign at 300 °C, where they differ by up to 1.06 eV, or 2% of its mean size.", "by_other_methods": {"about": "Enthalpy at 298 K, partly from measurement. The gases and the solid's free atoms are in each method, in Gaussians, with rev-vdW-DF2's vibrations. The atoms condense by their elements' measured enthalpies of sublimation (CRC Handbook, 2000), and a compound forms from its elements in rev-vdW-DF2. It has no spin–orbit coupling, whose lowering of a heavy atom would put deposition further downhill. No rate or simulation uses it. Against the tabulated enthalpies of 12 reductions of gaseous halides and oxides by H₂, the mean absolute error was 0.46 eV (20% of the mean size) in ωB97M-V, 0.55 (23%) in ωB97M(2) and 0.35 (15%) in CCSD(T). So ωB97M-V missed our pass mark (0.5 eV and 15%). On the 26 reactions by which the slabs' methods were checked, the mean absolute error was 0.72 eV (21% of the mean size) in ωB97M-V, 0.85 (25%) in ωB97M(2) and 0.32 (9.4%) in CCSD(T). On the 3 that burn ligands, the mean absolute error was 1.68 eV (2.7% of the mean size) in ωB97M-V, 1.68 (2.7%) in ωB97M(2) and 0.32 (2.1%) in CCSD(T) (on the 1 that gave a value). No scored case had Rh or Ir.", "enthalpy_at_25_°C_eV": {"CCSD(T)": -55.34, "ωB97M-V": -54.68, "ωB97M(2)": -54.32}}}, "doses": [{"dose": "RuCp2", "sum": "RuCp2(g) → Ru(s) + 5/2 CCHCHC* + 5/2 H2(g)", "steps": [{"step": "RuCp2(g) → RuCp2*", "rev-vdW-DF2": [-1.32, 0.0, 3.7, 3.7, 3.6], "r²SCAN+rVV10": [-1.63, 0.0, 3.7, 3.7, 3.6], "optB88-vdW": [-1.25, 0.0, 3.7, 3.7, 3.6], "RPBE": [0.31, 0.31, -3.1, -2.4, -1.9]}, {"step": "RuCp2* → Ru(cyclo[CCHCHCHCH])(Cp)* + H*", "rev-vdW-DF2": [-3.0, 0.38, 10.4, 10.9, 11.2], "r²SCAN+rVV10": [-3.18, 0.38, 10.5, 10.9, 11.2], "optB88-vdW": [-2.92, 0.46, 9.6, 10.2, 10.6], "RPBE": [-2.24, 0.53, 8.9, 9.6, 10.1], "bonds_at_the_saddle": "C–H 1.55 Å", "log10_prefactor": 14.2}, {"step": "Ru(cyclo[CCHCHCHCH])(Cp)* → Ru(Cp)* + cyclo[CCHCHCHCH]*", "rev-vdW-DF2": [-0.05, 0.61, 7.0, 8.0, 8.7], "r²SCAN+rVV10": [-0.06, 0.65, 6.6, 7.7, 8.4], "optB88-vdW": [-0.01, 0.65, 6.5, 7.6, 8.4], "RPBE": [-0.11, 0.68, 6.2, 7.4, 8.2], "bonds_at_the_saddle": "Ru–C 2.63 Å", "log10_prefactor": 13.3}, {"step": "Ru(Cp)* → Ru* + (Cp)*", "note": "Its top is the highest of several saddles.", "rev-vdW-DF2": [-0.21, 4.6, 5.9, 6.8], "r²SCAN+rVV10": [-0.23, 4.7, 5.9, 6.8], "optB88-vdW": [-0.03, 0.83, 3.7, 5.1, 6.1], "RPBE": [0.5, 1.37, -2.0, 0.4, 2.1], "bonds_at_the_saddle": "Ru–C 2.92 Å", "log10_prefactor": 12.4}, {"step": "(Cp)* → cyclo[CCHCHCHCH]* + H*", "rev-vdW-DF2": [0.01, 0.65, 7.5, 8.5, 9.2], "r²SCAN+rVV10": [-0.04, 0.68, 7.2, 8.2, 9.0], "optB88-vdW": [0.06, 0.69, 7.1, 8.1, 8.9], "RPBE": [0.04, 0.68, 7.2, 8.2, 9.0], "bonds_at_the_saddle": "C–H 1.65 Å", "log10_prefactor": 14.2}, {"step": "cyclo[CCHCHCHCH]* → CHCHCHCCH*", "times": "2", "rev-vdW-DF2": [-0.46, 0.46, 8.4, 9.3, 9.8], "r²SCAN+rVV10": [-0.54, 0.48, 8.2, 9.1, 9.7], "optB88-vdW": [-0.4, 0.49, 8.1, 9.0, 9.6], "RPBE": [-0.42, 0.47, 8.4, 9.2, 9.8], "bonds_at_the_saddle": "C–C 1.89 Å", "log10_prefactor": 13.3}, {"step": "CHCHCHCCH* → CHCCHCHC* + H*", "times": "2", "rev-vdW-DF2": [-0.4, 0.37, 10.4, 10.9, 11.3], "r²SCAN+rVV10": [-0.46, 0.38, 10.2, 10.8, 11.2], "optB88-vdW": [-0.36, 0.38, 10.2, 10.8, 11.2], "RPBE": [-0.41, 0.36, 10.4, 11.0, 11.4], "bonds_at_the_saddle": "C–H 1.61 Å", "log10_prefactor": 14.2}, {"step": "CHCCHCHC* → CCHCHC* + CH*", "times": "2", "rev-vdW-DF2": [-1.01, 0.57, 7.2, 8.2, 9.0], "r²SCAN+rVV10": [-1.15, 0.56, 7.3, 8.3, 9.0], "optB88-vdW": [-0.9, 0.65, 6.3, 7.5, 8.3], "RPBE": [-0.92, 0.62, 6.7, 7.8, 8.5], "bonds_at_the_saddle": "C–C 1.89 Å", "log10_prefactor": 13.2}, {"step": "CH* → C* + H*", "rev-vdW-DF2": [-0.12, 0.9, 5.1, 6.6, 7.6], "r²SCAN+rVV10": [-0.23, 0.88, 5.3, 6.8, 7.8], "optB88-vdW": [-0.03, 1.01, 4.0, 5.7, 6.8], "RPBE": [-0.03, 0.97, 4.4, 6.0, 7.1], "bonds_at_the_saddle": "C–H 1.47 Å", "log10_prefactor": 14.5}, {"step": "CH* + C* → CHC*", "rev-vdW-DF2": [1.05, 1.58, -3.8, -0.8, 1.3], "r²SCAN+rVV10": [1.2, 1.72, -5.2, -2.0, 0.2], "optB88-vdW": [0.97, 1.55, -3.5, -0.6, 1.4], "RPBE": [0.96, 1.52, -3.1, -0.3, 1.7], "bonds_at_the_saddle": "C–C 1.92 Å", "log10_prefactor": 13.1}, {"step": "2 CHC* → CCHCHC*", "times": "1/2", "rev-vdW-DF2": [-0.2, 1.27, -0.8, 1.6, 3.3], "r²SCAN+rVV10": [-0.11, 1.41, -2.3, 0.4, 2.2], "optB88-vdW": [-0.28, 1.22, -0.3, 2.0, 3.6], "RPBE": [-0.21, 1.32, -1.3, 1.1, 2.9], "bonds_at_the_saddle": "C–C 2.02 Å", "log10_prefactor": 12.8}, {"step": "2 H* → H2*, with no saddle by assumption", "times": "5/2", "note": "Many starts of H2* fell apart as they relaxed on the learned potential PET-MAD, so the simulation lets it split and rejoin with no saddle, beside any path that has one. DFT didn't test that.", "reaction_energy_eV": {"rev-vdW-DF2": 0.81, "r²SCAN+rVV10": 0.92}}, {"step": "H2* → H2(g)", "times": "5/2", "rev-vdW-DF2": [0.53, 0.53, 9.0, 9.9, 10.5], "r²SCAN+rVV10": [0.68, 0.68, 7.4, 8.6, 9.4], "optB88-vdW": [0.47, 0.47, 9.6, 10.4, 10.9], "RPBE": [0.32, 0.32, 11.3, 11.8, 12.1], "log10_prefactor": 14.6}, {"step": "Ru* → Ru(s)", "reaction_energy_eV": {"rev-vdW-DF2": -0.82, "r²SCAN+rVV10": -0.86, "optB88-vdW": -0.75, "RPBE": -0.7}}]}, {"dose": "O2", "sum": "5/2 CCHCHC* + 25/2 O2(g) → 10 CO2(g) + 5/2 H2O(g) + 5/2 O*", "steps": [{"step": "CCHCHC* → 2 CHC*", "times": "5/2", "rev-vdW-DF2": [0.2, 1.47, -1.1, 1.5, 3.4], "r²SCAN+rVV10": [0.11, 1.52, -1.6, 1.1, 3.0], "optB88-vdW": [0.28, 1.5, -1.4, 1.2, 3.1], "RPBE": [0.21, 1.53, -1.7, 1.0, 2.9], "bonds_at_the_saddle": "C–C 2.02 Å", "log10_prefactor": 14.5}, {"step": "O2(g) → O2*", "times": "25/2", "rev-vdW-DF2": [-2.42, 0.0, 5.2, 5.1, 5.1], "r²SCAN+rVV10": [-2.37, 0.0, 5.2, 5.1, 5.1], "optB88-vdW": [-2.47, 0.0, 5.2, 5.1, 5.1], "RPBE": [-1.76, 0.0, 5.2, 5.1, 5.1]}, {"step": "O2* → 2 O*, with no saddle by assumption", "times": "25/2", "note": "Many starts of O2* fell apart as they relaxed on the learned potential PET-MAD, so the simulation lets it split and rejoin with no saddle, beside any path that has one. DFT didn't test that.", "reaction_energy_eV": {"rev-vdW-DF2": -3.86, "r²SCAN+rVV10": -4.11, "optB88-vdW": -3.81, "RPBE": -3.61}}, {"step": "CHC* + O* → CHCO*", "times": "5", "rev-vdW-DF2": [0.94, 1.72, -5.5, -2.3, -0.1], "r²SCAN+rVV10": [0.98, 1.86, -7.0, -3.6, -1.1], "optB88-vdW": [0.91, 1.64, -4.6, -1.6, 0.6], "RPBE": [0.93, 1.72, -5.6, -2.4, -0.1], "bonds_at_the_saddle": "C–O 1.89 Å", "log10_prefactor": 12.8}, {"step": "CHCO* → CO* + CH*", "times": "5", "rev-vdW-DF2": [-1.21, 0.44, 8.9, 9.8, 10.3], "r²SCAN+rVV10": [-1.23, 0.53, 8.0, 9.0, 9.6], "optB88-vdW": [-1.2, 0.41, 9.2, 10.0, 10.5], "RPBE": [-1.37, 0.18, 11.7, 12.1, 12.3], "bonds_at_the_saddle": "C–C 1.73 Å", "log10_prefactor": 13.6}, {"step": "CH* + O* → HCO*", "times": "5", "rev-vdW-DF2": [1.33, 1.9, -7.3, -3.7, -1.2], "r²SCAN+rVV10": [1.44, 2.04, -8.8, -5.0, -2.3], "optB88-vdW": [1.26, 1.81, -6.4, -3.0, -0.6], "RPBE": [1.3, 1.89, -7.3, -3.7, -1.2], "bonds_at_the_saddle": "C–O 1.90 Å", "log10_prefactor": 12.9}, {"step": "HCO* → CO* + H*", "times": "5", "rev-vdW-DF2": [-0.67, 0.53, 9.0, 9.8, 10.4], "r²SCAN+rVV10": [-0.71, 0.48, 9.5, 10.3, 10.8], "optB88-vdW": [-0.6, 0.59, 8.3, 9.2, 9.9], "RPBE": [-0.81, 0.52, 9.1, 9.9, 10.5], "bonds_at_the_saddle": "C–H 1.49 Å", "log10_prefactor": 14.5}, {"step": "CO* + O* → CO2*", "times": "10", "rev-vdW-DF2": [1.28, 1.52, -3.3, -0.5, 1.5], "r²SCAN+rVV10": [1.24, 1.58, -4.0, -1.0, 1.0], "optB88-vdW": [1.27, 1.46, -2.7, 0.1, 2.0], "RPBE": [1.4, 1.51, -3.2, -0.4, 1.6], "bonds_at_the_saddle": "C–O 1.68 Å", "log10_prefactor": 12.9}, {"step": "CO2* → CO2(g)", "times": "10", "rev-vdW-DF2": [0.86, 0.86, 7.4, 9.0, 10.1], "r²SCAN+rVV10": [1.14, 1.14, 4.4, 6.5, 8.0], "optB88-vdW": [0.79, 0.79, 8.1, 9.6, 10.6], "RPBE": [-0.15, 0.0, 13.0, 13.1, 13.1], "log10_prefactor": 16.5}, {"step": "H* + O* → OH*", "times": "5", "rev-vdW-DF2": [0.59, 1.33, -0.3, 2.1, 3.8], "r²SCAN+rVV10": [0.61, 1.43, -1.4, 1.2, 3.0], "optB88-vdW": [0.55, 1.32, -0.2, 2.1, 3.8], "RPBE": [0.6, 1.34, -0.4, 2.0, 3.7], "bonds_at_the_saddle": "O–H 1.35 Å", "log10_prefactor": 13.8}, {"step": "2 OH* → H2O* + O*", "times": "5/2", "rev-vdW-DF2": [0.23, 0.61, 6.4, 7.5, 8.3], "r²SCAN+rVV10": [0.36, 0.72, 5.2, 6.5, 7.4], "optB88-vdW": [0.21, 0.56, 6.9, 7.9, 8.6], "RPBE": [-0.07, 0.46, 8.0, 8.8, 9.4], "bonds_at_the_saddle": "O–H 1.05 Å, H–O 1.48 Å", "log10_prefactor": 12.8}, {"step": "H2O* → H2O(g)", "times": "5/2", "rev-vdW-DF2": [0.65, 0.65, 8.6, 9.6, 10.3], "r²SCAN+rVV10": [0.78, 0.78, 7.3, 8.5, 9.4], "optB88-vdW": [0.66, 0.66, 8.5, 9.6, 10.2], "RPBE": [0.26, 0.26, 12.8, 13.1, 13.1], "log10_prefactor": 15.4}]}, {"dose": "H2", "sum": "5/2 H2(g) + 5/2 O* → 5/2 H2O(g)", "steps": [{"step": "H2(g) → H2*", "times": "5/2", "rev-vdW-DF2": [-0.53, 0.0, 5.8, 5.7, 5.7], "r²SCAN+rVV10": [-0.68, 0.0, 5.8, 5.7, 5.7], "optB88-vdW": [-0.47, 0.0, 5.8, 5.7, 5.7], "RPBE": [-0.32, 0.0, 5.8, 5.7, 5.7]}, {"step": "H2* → 2 H*, with no saddle by assumption", "times": "5/2", "note": "Many starts of H2* fell apart as they relaxed on the learned potential PET-MAD, so the simulation lets it split and rejoin with no saddle, beside any path that has one. DFT didn't test that.", "reaction_energy_eV": {"rev-vdW-DF2": -0.81, "r²SCAN+rVV10": -0.92}}, {"step": "H* + O* → OH*", "times": "5", "values": "as above"}, {"step": "2 OH* → H2O* + O*", "times": "5/2", "values": "as above"}, {"step": "H2O* → H2O(g)", "times": "5/2", "values": "as above"}]}]}, "competing_reactions": {"fastest_steps_of_each_reactant_and_ligand": {"RuCp2*": [{"step": "RuCp2* → Ru(cyclo[CCHCHCHCH])(Cp)* + H*", "values": "as above"}, {"step": "RuCp2* + O* → Ru(cyclo[CCHCHCHCH])(Cp)* + OH*", "rev-vdW-DF2": [-2.41, 1.05, 3.1, 4.8, 6.0], "r²SCAN+rVV10": [-2.58, 1.08, 2.8, 4.5, 5.7], "optB88-vdW": [-2.37, 1.12, 2.4, 4.2, 5.5], "RPBE": [-1.64, 1.25, 1.0, 3.0, 4.5], "bonds_at_the_saddle": "C–H 1.44 Å, H–O 1.28 Å", "log10_prefactor": 14.0}, {"step": "RuCp2* → RuCp2(g)", "rev-vdW-DF2": [1.32, 1.32, 2.4, 4.8, 6.4], "r²SCAN+rVV10": [1.63, 1.63, -0.9, 2.1, 4.1], "optB88-vdW": [1.25, 1.25, 3.2, 5.4, 7.0], "RPBE": [-0.31, 0.0, 13.0, 13.1, 13.1], "log10_prefactor": 16.4}], "O2*": [{"step": "O2* → 2 O*", "note": "Its lowest proposed path had no saddle. Any further barrier is the height of a pose on that path over the lowest one.", "rev-vdW-DF2": [-3.86, 0.0, 13.0, 13.1, 13.1], "r²SCAN+rVV10": [-4.11, 0.0, 13.0, 13.1, 13.1], "optB88-vdW": [-3.81, 0.0, 13.0, 13.1, 13.1], "RPBE": [-3.61, 0.0, 13.0, 13.1, 13.1], "log10_prefactor": 13.1}, {"step": "O2* → O2(g)", "rev-vdW-DF2": [2.42, 2.42, -9.1, -4.7, -1.7], "r²SCAN+rVV10": [2.37, 2.37, -8.6, -4.3, -1.3], "optB88-vdW": [2.47, 2.47, -9.6, -5.1, -2.0], "RPBE": [1.76, 1.76, -2.1, 1.1, 3.3], "log10_prefactor": 16.6}], "H2*": [{"step": "H2* → 2 H*", "rev-vdW-DF2": [-0.81, 0.03, 13.0, 13.1, 13.1], "r²SCAN+rVV10": [-0.92, 0.02, 13.0, 13.1, 13.1], "optB88-vdW": [0.05, 12.9, 12.9, 12.9], "RPBE": [0.04, 13.0, 13.0, 13.0], "bonds_at_the_saddle": "H–H 1.07 Å", "log10_prefactor": 13.3}, {"step": "H2* → H2(g)", "values": "as above"}], "(Cp)*": [{"step": "(Cp)* → cyclo[CCHCHCHCH]* + H*", "values": "as above"}, {"step": "(Cp)* → CHCHCHCHCH*", "rev-vdW-DF2": [-0.06, 0.56, 7.4, 8.4, 9.1], "r²SCAN+rVV10": [-0.18, 0.58, 7.2, 8.2, 8.9], "optB88-vdW": [0.01, 0.6, 7.0, 8.1, 8.8], "RPBE": [-0.07, 0.58, 7.2, 8.2, 9.0], "bonds_at_the_saddle": "C–C 1.94 Å", "log10_prefactor": 13.3}, {"step": "(Cp)* + O* → cyclo[CCHCHCHCH]* + OH*", "rev-vdW-DF2": [0.6, 1.48, -1.7, 0.9, 2.7], "r²SCAN+rVV10": [0.57, 1.55, -2.4, 0.3, 2.3], "optB88-vdW": [0.61, 1.45, -1.4, 1.2, 3.0], "RPBE": [0.64, 1.44, -1.3, 1.3, 3.1], "bonds_at_the_saddle": "C–H 1.45 Å, H–O 1.19 Å", "log10_prefactor": 13.9}]}, "the_precursor_alone": {"about": "One dose and purge of the precursor on the clean face at 400 °C, in rev-vdW-DF2's simulation.", "gases_given_off_less_taken_up_per_nm2": {"H2(g)": 4.5, "RuCp2(g)": -1.8}, "left_on_each_nm2": {"CCHCHC*": 4.4, "C2*": 0.072}, "one_of_its_routes": "RuCp2(g) → Ru(s) + 5/2 CCHCHC* + 5/2 H2(g)", "steps": [{"step": "RuCp2(g) → RuCp2*", "values": "as above"}, {"step": "RuCp2* → Ru(cyclo[CCHCHCHCH])(Cp)* + H*", "values": "as above"}, {"step": "Ru(cyclo[CCHCHCHCH])(Cp)* → Ru(Cp)* + cyclo[CCHCHCHCH]*", "values": "as above"}, {"step": "Ru(Cp)* → Ru* + (Cp)*", "values": "as above"}, {"step": "(Cp)* → cyclo[CCHCHCHCH]* + H*", "values": "as above"}, {"step": "cyclo[CCHCHCHCH]* → CHCHCHCCH*", "times": "2", "values": "as above"}, {"step": "CHCHCHCCH* → CHCCHCHC* + H*", "times": "2", "values": "as above"}, {"step": "CHCCHCHC* → CCHCHC* + CH*", "times": "2", "values": "as above"}, {"step": "CH* → C* + H*", "values": "as above"}, {"step": "CH* + C* → CHC*", "values": "as above"}, {"step": "2 CHC* → CCHCHC*", "times": "1/2", "values": "as above"}, {"step": "2 H* → H2*, with no saddle by assumption", "times": "5/2", "values": "as above"}, {"step": "H2* → H2(g)", "times": "5/2", "values": "as above"}, {"step": "Ru* → Ru(s)", "values": "as above"}]}, "by_thermodynamics": {"about": "Each reactant's most favourable overall reaction by itself or with the film, whatever its rate, among the calculated solids and this network's gases, by rev-vdW-DF2's free energy at 300 °C.", "RuCp2": {"reaction": "RuCp2(g) → Ru(s) + 15/2 C(s) + 5/2 CH4(g)", "electronic energy, and free energy at 200, 300 and 400 °C with each gas at 1 bar, in eV": {"rev-vdW-DF2": [-4.56, -5.42, -5.58, -5.74], "r²SCAN+rVV10": [-4.64, -5.5, -5.66, -5.82], "optB88-vdW": [-4.73, -5.59, -5.76, -5.91], "RPBE": [-3.37, -4.23, -4.39, -4.54]}, "agreement": "The functionals agree on the sign at 300 °C, where they differ by up to 1.37 eV, or 26% of its mean size."}, "O2": {"reaction": "Ru(s) + O2(g) → RuO2(s)", "electronic energy, and free energy at 200, 300 and 400 °C with each gas at 1 bar, in eV": {"rev-vdW-DF2": [-3.52, -2.56, -2.37, -2.18], "r²SCAN+rVV10": [-3.73, -2.77, -2.58, -2.4], "optB88-vdW": [-3.79, -2.83, -2.64, -2.45], "RPBE": [-2.5, -1.54, -1.35, -1.16]}, "agreement": "The functionals agree on the sign at 300 °C, where they differ by up to 1.29 eV, or 58% of its mean size."}, "H2": "none"}, "decomposition_in_the_gas": {"method": "Single points in Gaussian bases in our DFT code, on PBE0-D3(BJ) structures, for the single steps that a search with the learned potential OrbMol-v2 found likeliest. Saddles have transition-state theory's rates, and bonds that break without one a ceiling, from rejoining at every collision. The rates are for 10 Pa of the vapour in 100 Pa of N2, and are forward ones alone, so less is lost where the products rejoin. Surfaces, chains and routes of several steps aren't counted, and can be far faster. Against 5 measured rates of silanes' and aluminium alkyls' eliminations at high pressure, the rates were off by a mean factor of 18.1 in ωB97M-V, 19.8 in PBE0-D3(BJ) and 86.0 in r²SCAN-D4. As free-energy barriers, in ωB97M-V, 8 differences between them of over 0.2 eV (0.68 on average) were 29% off, and 100% had the right sign. So ωB97M-V missed our pass mark (tenfold, with differences under 50% off and 85% right in sign). No transition metal's rate was checked, nor the slowing at low pressure. These rates aren't in the simulation.", "RuCp2": {"fastest_at_400_°C": "RuCp2 → Ru(cyclo[CCHCHCHCH])Cp + H", "log10 of a ceiling on the calculated channels' forward rate per second at 200, 300 and 400 °C": {"ωB97M-V": [-35.8, -26.4, -19.7], "PBE0-D3(BJ)": [-33.4, -24.4, -18.0], "r²SCAN-D4": [-32.1, -23.3, -17.1], "ωB97M(2)": [-35.1, -25.8, -19.2], "CCSD(T)": [-34.8, -25.5, -19.0]}}, "O2": {"fastest_at_400_°C": "O2 → 2 O", "log10 of a ceiling on the calculated channels' forward rate per second at 200, 300 and 400 °C": {"ωB97M-V": [-48.3, -38.7, -32.0], "PBE0-D3(BJ)": [-49.1, -39.4, -32.5], "r²SCAN-D4": [-51.4, -41.2, -34.1], "ωB97M(2)": [-47.9, -38.4, -31.7], "CCSD(T)": [-45.8, -36.6, -30.2]}}, "H2": {"fastest_at_400_°C": "H2 → 2 H", "log10 of a ceiling on the calculated channels' forward rate per second at 200, 300 and 400 °C": {"ωB97M-V": [-39.8, -31.6, -25.8], "PBE0-D3(BJ)": [-38.0, -30.1, -24.5], "r²SCAN-D4": [-39.4, -31.3, -25.6], "ωB97M(2)": [-39.8, -31.6, -25.8], "CCSD(T)": [-40.2, -31.9, -26.1]}}}}, "simulated_growth": {"about": "Simulated every 25 °C. Growth is the metal's atoms a nm² in the last cycle, and counts from 0.15. It's unlimited, as in chemical vapour deposition, if it's over 30 or if a dose of the precursor by itself still deposits over a quarter as much after 200 to 1,900 s of it, on the shared steps, which lack any traps or routes that this cycle's add. That deposit may then still be changing, by tenfold or more. What one reactant deposits otherwise is named at about that share, and etching is a net loss of the metal. Such rates assume an endless supply of gas. Self-limited growth needn't be saturated, since the cycle may clear the residues that stop a reactant by itself. A window is where growth is self-limited, the metal's share of the deposit is within 9 at.% of the film's, the precursor doesn't go on depositing with its residues, and no foreign solid is named. One is named only if it's favoured at the end of every dose (in unlimited growth, of the precursor's), among the elements and the incomplete set of compounds, nearly all binary, that were calculated. The face also has to hold over one atom a nm² of each of its foreign elements, even if only in whole ligands, so a solid may be favoured within a window too. Of several, the one that gains most for each of its atoms is named, though another may be more stable. Wherever growth passed those tests as self-limited, up to five cycles were also run with the precursor's dose 100 times as long, and likewise with that of any co-reactant with Al or Zn. The precursor's part of a deposit is its metal, and that co-reactant's is all the rest. Unless that part was then under 4.5 atoms a nm², or under 7.5 times the usual growth, whole runs followed with the dose 10 and 100 times as long, and one that swings gives its mean. A rise from one length to the next is steep if each usual dose's length adds over 0.15 atoms a nm², and over a quarter of the usual growth. Growth doesn't count as self-limited where that part passes 45 atoms a nm² (80 for the precursor on a metal, with a co-reactant of Si or B, or with one of Al or Zn where the precursor alone deposits under 0.15) with or after a steep rise, even if it then levels off. Where the hundredfold dose gave under 45, but over 13.5 and over 22.5 times the usual growth, a dose 1,000 times as long was run too, which counts only if its own rise is steep. All those runs start from the clean face, which a longer dose can poison sooner, so a rise can be missed. The amounts are given up to 400 °C, and not for the further runs. All four functionals put every checked deposition from a halide, a carbonyl or RuO4 too far uphill, by about half of its enthalpy's mean size, so a lack of growth, or etching, may be false even where they agree.", "doubt": "The precursor's carbon has no sink in the model's main runs, so any that stays shuts the face, and limits the growth by assumption. A lack of deposition by the precursor alone, or a window's upper end, is therefore no sign that it's stable. In the other limit, if its carbon can also become graphite with no barrier, which may be too easy, the precursor alone first goes on depositing at 325 °C in rev-vdW-DF2. Only bare C atoms and chains become graphite, so any other fragments can jam the face, and delay that by over 100 K. RuO3 leaves as fast as its vapour pressure in the model allows at 625 to 650 °C in r²SCAN+rVV10. That rate is an upper bound, and the pressure can be several powers of ten off, so any etching, onset or end of growth there is unsure. Up to 400 °C the film is etched as RuO4 in only some functionals (325 to 400 °C in RPBE), so that may be their error. Whether rev-vdW-DF2 has a window rests on which adsorbates are assumed to crowd each other.", "rev-vdW-DF2": {"outcomes": {"50 to 150 °C": "no growth of Ru", "175 to 225 °C": "self-limited growth", "250 to 275 °C": "no growth of Ru", "300 to 600 °C": "self-limited growth", "625 to 650 °C": "etching"}, "°C": [100, 150, 200, 250, 300, 350, 400], "Ru in a cycle": [0, 0.057, 1.0, 0, 1.8, 1.8, 1.9], "Ru from the precursor alone, with no sink for its carbon": [0, 0, 0, 0, 0, 0, 0], "Ru from the precursor alone, if its residues can form solids, and its carbon graphite, with no barrier": [0, 0, 0, 0, 0.011, 2.7, 3.6], "C left in broken ligands by its first dose": [16, 17, 17, 18, 18, 18, 18], "at_150_°C_where_the_cycles_give_no_growth": {"left_on_each_nm2": {"O*": 4.5, "CCHCHC*": 4.3, "H*": 2.1, "C*": 0.11}, "most_limiting_step": "CCHCHC* → 2 CHC*, in the dose and purge of O2. Its barrier on the bare face is 1.47 eV. Made ten times faster both ways, it raises the growth a few cycles later from 0.057 to 0.56, the most of 32 tried that pile up no residue. Over the last 20 of 200 more cycles the mean growth is 0.58 with that haste, and 0.057 without."}}, "r²SCAN+rVV10": {"outcomes": {"50 to 175 °C": "no growth of Ru", "200 to 275 °C": "self-limited growth", "300 °C": "no growth of Ru", "325 to 650 °C": "self-limited growth"}, "°C": [100, 150, 200, 250, 300, 350, 400], "Ru in a cycle": [0, 0, 0.85, 1.7, 0, 1.8, 1.8], "Ru from the precursor alone, with no sink for its carbon": [0, 0, 0, 0, 0, 0, 0], "Ru from the precursor alone, if its residues can form solids, and its carbon graphite, with no barrier": [0, 0, 0, 0, 0, 0.19, 2.9], "C left in broken ligands by its first dose": [16, 17, 17, 17, 18, 18, 18], "at_175_°C_where_the_cycles_give_no_growth": {"left_on_each_nm2": {"H*": 4.3, "CCHCHC*": 4.1, "O*": 3.5, "C*": 0.25}, "most_limiting_step": "CCHCHC* → 2 CHC*, in the dose and purge of O2. Its barrier on the bare face is 1.52 eV. Made ten times faster both ways, it raises the growth a few cycles later from 0.11 to 0.94, the most of 31 tried that pile up no residue. Over the last 20 of 200 more cycles the mean growth is 0.94 with that haste, and 0.11 without."}}, "optB88-vdW": {"outcomes": {"50 to 150 °C": "no growth of Ru", "175 to 200 °C": "self-limited growth", "225 to 275 °C": "no growth of Ru", "300 to 600 °C": "self-limited growth", "625 to 650 °C": "etching"}, "°C": [100, 150, 200, 250, 300, 350, 400], "Ru in a cycle": [0, 0, 0.44, 0, 1.8, 1.8, 1.9], "Ru from the precursor alone, with no sink for its carbon": [0, 0, 0, 0, 0, 0, 0], "Ru from the precursor alone, if its residues can form solids, and its carbon graphite, with no barrier": [0, 0, 0, 0, 0, 2.7, 5.4], "C left in broken ligands by its first dose": [16, 16, 18, 18, 18, 18, 18], "at_150_°C_where_the_cycles_give_no_growth": {"left_on_each_nm2": {"CCHCHC*": 4.5, "O*": 4.4, "H*": 0.26}, "most_limiting_step": "The face is still slowly filling with C, of which the doses remove less than they bring."}}, "RPBE": {"outcomes": {"50 to 275 °C": "no growth of Ru", "300 to 650 °C": "etching"}, "°C": [100, 150, 200, 250, 300, 350, 400], "Ru in a cycle": [0, 0, 0, 0, -0.22, -0.33, -0.61], "Ru from the precursor alone, with no sink for its carbon": [0, 0, 0, 0, 0, 0, 0], "Ru from the precursor alone, if its residues can form solids, and its carbon graphite, with no barrier": [0, 0, 0, 0, 0, 0, 0], "C left in broken ligands by its first dose": [0, 0, 0, 0, 0, 0, 0], "at_275_°C_where_the_cycles_give_no_growth": {"left_on_each_nm2": {"O*": 4.3}}}, "rev-vdW-DF2, if every adsorbate crowds every other": {"50 to 100 °C": "no growth of Ru, with solid RuO2 favoured", "125 to 400 °C": "no growth of Ru, with solid C favoured", "425 to 450 °C": "self-limited growth, with solid C favoured", "475 to 600 °C": "self-limited growth", "625 °C": "no growth of Ru", "650 °C": "etching"}}, "one_simulated_cycle": {"about": "Cycle 3 of rev-vdW-DF2's simulation at 325 °C, on each nm². Only the largest amounts are given.", "doses": [{"dose": "RuCp2", "gases_given_off_less_taken_up": {"H2(g)": 4.5, "RuCp2(g)": -1.8, "CO(g)": 0.17}, "left_after_its_purge": {"CCHCHC*": 4.4, "O*": 2.4}}, {"dose": "O2", "gases_given_off_less_taken_up": {"O2(g)": -25, "CO2(g)": 18, "H2O(g)": 4.4}, "left_after_its_purge": {"O*": 13}}, {"dose": "H2", "gases_given_off_less_taken_up": {"H2(g)": -10, "H2O(g)": 10}, "left_after_its_purge": {"O*": 2.6}}]}, "simulated_window_up_to_400_°C": {"rev-vdW-DF2": "175 to 225 and 300 to 400 °C", "r²SCAN+rVV10": "200 to 275 and 325 to 400 °C", "optB88-vdW": "175 to 200 and 300 to 400 °C", "RPBE": "none", "agreement": "The functionals disagree on whether there is one.", "rev-vdW-DF2, if every adsorbate crowds every other": "none", "what the precursor's own deposition leaves of each window if its carbon can also become graphite with no barrier": {"rev-vdW-DF2": "175 to 225 and 300 °C", "r²SCAN+rVV10": "200 to 275 and 325 to 350 °C", "optB88-vdW": "175 to 200 and 300 °C"}, "caveat": "Within rev-vdW-DF2's window, a long dose of the precursor by itself favours solid C. It might go on decomposing on that solid, which the model can't show, so a real window may end far lower.", "solids_within_a_cycle": "At 325 °C rev-vdW-DF2 favours solid C after RuCp2, by 0.75 eV an atom; and RuO2 after O2, by 0.66 eV an atom. The model keeps such atoms on top, for another dose to remove, so a real film may be less pure, or that solid."}}